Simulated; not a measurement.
{"formula": "Li2HfF6", "space_group": "P-31m", "property": "lattice thermal conductivity", "of": {"temperature_K": 300}, "method": {"name": "the phonons' Boltzmann equation with three-phonon, four-phonon and isotope scattering, and wave-like tunnelling between branches, on forces from r²SCAN", "program": "The DFT code, phono3py 4.13 and FourPhonon 1.3, with our own scripts for the force constants", "known_error": "In our test of r²SCAN near 300 K on 7 crystals with such strongly damped phonons, it was typically a factor of 1.4 from the measured value, and mostly too low."}, "notes": ["The conductivity is a mean over directions, for the perfect lattice as it is at 0 K, whether or not that survives to this temperature.", "The force constants were fitted to the forces in 100 randomly displaced supercells, with Born charges found by perturbation theory with r²SCAN.", "The strongest bonds set the cubic forces' share, which says little of a loosely held atom.", "The carriers' medians are weighted by the heat that each mode carries, and that of the free path needn't be the product of the other two. These medians follow whichever modes still carry the heat, so more scattering can raise them.", "Branches are counted from the lowest at each wavevector.", "The phonons' mesh has 1,331 wavevectors, and a listed mode's share of the heat is that of all its equivalent wavevectors together. The modes nearest Γ also stand for the longer waves that the mesh misses, so their shares, and those of the lowest frequencies, depend on the mesh.", "Tunnelling between branches is in the conductivity, and is left out of the shares of the heat and of the medians.", "Wavevectors q are in the reciprocal axes of the conventional cell.", "The values leave out spin–orbit coupling.", "The remaining notes are on the crystal's structure and ground state.", "The gap of a halide in r²SCAN is typically 25 to 35% too narrow, by our tests."], "caution": "Some of these results are doubtful; see the notes after them.", "structure": {"cell": {"a": 4.942, "c": 4.62}, "sites": [["Li", "2c", "1/3", "2/3", 0], ["Hf", "1b", 0, 0, 0.5], ["F", "6k", 0.3293, 0, 0.2442]], "relaxed_in": "r²SCAN", "starting_structure": "a measured one from the Crystallography Open Database"}, "values": {"conductivity_W_per_m_K": 3.3, "conductivity_by_axis_W_per_m_K": {"a": 3.1, "b": 3.1, "c": 3.8}, "isotopically_pure_conductivity_W_per_m_K": 3.3, "conductivity_in_100_nm_grains_W_per_m_K": 2.8, "conductivity_by_axis_within_one_100_nm_grain_W_per_m_K": {"a": 2.6, "b": 2.6, "c": 3.2}, "frequency_below_which_heat_is_carried_in_100_nm_grains_cm-1": {"50%": 79, "90%": 226}, "percent_of_heat_by_the_lowest_three_branches_in_100_nm_grains": 62, "lattice_thermal_diffusivity_mm2_per_s": 1.1, "isochoric_heat_capacity_MJ_per_m3_K": 3.16, "heat_carriers": {"median_free_path_nm": 9.2, "median_speed_km_per_s": 2.4, "median_lifetime_ps": 4.1, "percent_of_heat_capacity_that_carries_half_the_heat": 1.5}, "frequency_below_which_heat_is_carried_cm-1": {"50%": 70, "90%": 212}, "percent_of_heat_by_frequency_cm-1": {"0 to 50": 35, "50 to 100": 32, "100 to 150": 4, "150 to 200": 16, "200 to 250": 7, "250 to 300": 3, "over 300": 4}, "percent_of_heat_by_branch": {"1": 22, "2": 23, "3": 23, "4": 1, "5": 2, "6": 4, "7 to 27": 24}, "modes_that_carry_the_most_heat": [{"branch": 3, "at": "q = (1/11, 0, 0)", "equivalent_wavevectors": 6, "frequency_cm-1": 32, "speed_km_per_s": 4.3, "lifetime_ps": 20, "percent_of_heat": 4.4}, {"branch": 3, "at": "q = (0, 0, 1/11)", "equivalent_wavevectors": 2, "frequency_cm-1": 33, "speed_km_per_s": 4.9, "lifetime_ps": 38, "percent_of_heat": 3.5}, {"branch": 1, "at": "q = (1/11, 0, 1/11)", "equivalent_wavevectors": 12, "frequency_cm-1": 24, "speed_km_per_s": 2.5, "lifetime_ps": 25, "percent_of_heat": 3.0}, {"branch": 2, "at": "q = (1/11, 0, 0)", "equivalent_wavevectors": 6, "frequency_cm-1": 24, "speed_km_per_s": 3.3, "lifetime_ps": 23, "percent_of_heat": 2.9}, {"branch": 3, "at": "q = (1/11, 0, 1/11)", "equivalent_wavevectors": 12, "frequency_cm-1": 48, "speed_km_per_s": 4.7, "lifetime_ps": 6.1, "percent_of_heat": 2.7}, {"branch": 2, "at": "q = (1/11, 0, 1/11)", "equivalent_wavevectors": 12, "frequency_cm-1": 28, "speed_km_per_s": 3.1, "lifetime_ps": 12, "percent_of_heat": 2.5}, {"branch": 1, "at": "q = (1/11, 0, 0)", "equivalent_wavevectors": 6, "frequency_cm-1": 18, "speed_km_per_s": 2.5, "lifetime_ps": 26, "percent_of_heat": 2.0}, {"branch": 1, "at": "q = (2/11, −1/11, 1/11)", "equivalent_wavevectors": 6, "frequency_cm-1": 39, "speed_km_per_s": 3.1, "lifetime_ps": 24, "percent_of_heat": 1.9}], "heat_capacity_weighted_anharmonic_linewidth_percent_of_frequency": 5.0, "cubic_forces_at_classical_thermal_displacements_percent_of_harmonic": 20, "four_phonon_percent_of_heat_carrying_phonons_scattering": 10, "tunnelling_percent_of_conductivity": 12}, "ground_state": {"method": "r²SCAN", "program": "dft", "energy_above_hull_meV_per_atom": 0, "magnetic_order": "none"}, "notes_on_the_results": {"notes": ["The conductivity would be 11% higher without four-phonon scattering, and unchanged in the relaxation-time approximation.", "Our own correction for the longest sound waves, which phono3py's mesh samples poorly, gives 9% of the conductivity.", "The grains' walls are taken to scatter every phonon. The conductivity in grains includes 0.39 W/(m K) of tunnelling, which was calculated again with the walls' scattering added to the modes' widths. The values by axis within one grain include tunnelling.", "Tunnelling isn't calculated again for the mean values without four-phonon scattering and with one isotope of each element, but is held at 0.39 W/(m K).", "By the fitted force constants, the lowest optical mode at Γ is 157 cm⁻¹, with 75% of its kinetic energy on F and 25% on Hf; and the lowest mode of the waves that double the cell, at L, is 68 cm⁻¹, moving the atoms mostly perpendicular to c, with 80% of its kinetic energy on Hf and 16% on F. A mode can be low because its atoms are heavy, so these shares needn't show which atom is held most loosely.", "At 300 K its phonons are strongly damped. Heat then also shifts their frequencies, which is left out, and can change the value by a third or more.", "A separate calculation of its harmonic spectrum, by frozen waves, found no imaginary mode at its own wavevectors.", "The remaining notes are on the crystal's structure and ground state.", "Learned potentials relaxed some other structures of this formula and put them higher, and DFT didn't calculate them, so one may still be lower."]}, "run_times": {"this_property": ["Drawing of randomly displaced supercells: 1 s on 4 vCPUs (AMD EPYC).", "r²SCAN single point, 104 runs: from 9 s (27 atoms, 12 k-points) to 27 s (45 atoms, 12 k-points) on 4 vCPUs (AMD EPYC), summing to 29 min.", "r²SCAN DFPT permittivity and Born charges with their ground state (9 atoms, 5×5×5 k-mesh, further k-points of its own for the field's response): 11 s on 4 vCPUs (AMD EPYC).", "phono3py and FourPhonon, phonon Boltzmann transport with three-phonon scattering and randomly sampled four-phonon processes, after a fit of force constants to given forces (9 atoms, 1,331 three-phonon q-points): 3.9 min on 16 vCPUs (Intel Xeon).", "Together these used 3.0 vCPU-hours."]}}